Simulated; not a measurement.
{"formula": "BaGe2O5", "space_group": "Cmce", "property": "relaxed structure and formation energy", "method": {"name": "r²SCAN", "program": "dft", "known_error": "On oxides and halides in our tests, it missed measured formation enthalpies by 0.07 eV per atom and volumes by 1% on average. Its competing phases and elements may have used one too. Put on one zero, their energies agreed within 0.13 meV per atom in nine of ten, but about one magnetic run in fifty ended in another state."}, "notes": ["A learned potential took the relaxation's first steps, and DFT finished it. No distortion of lower symmetry was looked for, except any that an order of spins or orbitals brings, so the crystal may be unstable against one.", "The hull is built from a list of measured and predicted phases of these elements, in the same method. Most of those were relaxed by a learned potential and then loosely by DFT, which in a few left the potential's cell as it was.", "A label such as Ge1 counts that element's sites, in the structure's order.", "The measured crystal that matches it was made under high pressure, and may be only metastable at normal pressure.", "The formation energy is relative to bcc Ba, diamond Ge and O₂ molecules.", "The gap in r²SCAN is typically 20 to 30% too narrow, by our tests."], "structure": {"cell": {"a": 5.546, "b": 9.874, "c": 14.359}, "sites": [["Ba", "8f", 0, 0.1629, 0.0806], ["Ge", "8f", 0, -0.0041, 0.359], ["Ge", "8f", 0, 0.1721, 0.8176], ["O", "8e", 0.25, 0.2536, 0.25], ["O", "8f", 0, -0.0055, 0.2386], ["O", "8f", 0, 0.1676, 0.3989], ["O", "16g", 0.2437, 0.0903, 0.9063]], "relaxed_in": "r²SCAN", "before_relaxation": {"source": "a measured one from the Crystallography Open Database", "space_group": "Cmce", "cell": {"a": 5.563, "b": 9.871, "c": 14.323}, "sites": [["Ba", "8f", 0, 0.1633, 0.0788], ["Ge", "8f", 0, 0, 0.36], ["Ge", "8f", 0, 0.1715, 0.8177], ["O", "8e", 0.25, 0.25, 0.25], ["O", "8f", 0, 0, 0.2409], ["O", "8f", 0, 0.169, 0.3996], ["O", "16g", 0.24, 0.0898, 0.9066]]}}, "values": {"formation_energy_eV_per_atom": -2.237, "energy_above_hull_meV_per_atom": 29, "cohesive_energy_eV_per_atom": 5.24, "band_gap_eV": 2.77, "gap_is_direct": true, "least_direct_gap_eV": 2.77, "density_g_per_cm3": 6.13, "volume_Å3_per_atom": 12.29, "magnetic_order": "none", "dimensions_of_bonding": 3, "is_polar": false, "nearest_neighbours_Å": {"Ge–O": 1.73, "Ba–O": 2.79}, "neighbours": {"Ba": "12 O at 2.79 to 3.10 Å [BaO₁₂ cuboctahedron]", "Ge1": "4 O (1 at 1.73 and 3 at 1.79 Å) [GeO₄ tetrahedron, angles 105 to 112°]", "Ge2": "6 O at 1.83 to 2.02 Å [GeO₆ octahedron, uneven bonds, angles 84 to 97°]", "O1": "2 Ge at 1.84 Å (133° apart) and 2 Ba at 2.94 Å", "O2": "2 Ge at 1.73 and 1.83 Å (117° apart) and 1 Ba at 2.81 Å", "O3": "2 Ge at 1.79 and 1.97 Å (125° apart) and 3 Ba (2 at 2.79 and 1 at 3.10 Å)", "O4": "2 Ge at 1.79 and 2.02 Å (119° apart) and 3 Ba (1 at 2.83, 1 at 2.85 and 1 at 2.93 Å)"}, "shortest_distances_of_other_pairs_Å": {"Ge–Ge": 3.03, "Ba–Ge": 3.34, "Ba–Ba": 3.96}, "lowest_mixture_of_other_formulas": [{"formula": "BaGe4O9", "space_group": "P321", "share_of_atoms": 0.583, "formation_energy_eV_per_atom": -2.097, "structure_is_from": "the Materials Project"}, {"formula": "BaGeO3", "space_group": "C2/c", "share_of_atoms": 0.417, "formation_energy_eV_per_atom": -2.502, "structure_is_from": "OQMD"}], "energy_above_that_mixture_meV_per_atom": 29}, "measured": ["Measured at an unlisted temperature: a = 5.563 Å, b = 9.871 Å and c = 14.323 Å (Ozima, Acta Crystallographica, Section C: Crystal Structure Communications, 1985; COD 2020636). That crystal was made under high pressure. The relaxed volume is the same. In the measured cell, the relaxed fractional coordinates put every atom within 0.07 Å of its measured place."], "notes_on_the_results": {"notes": ["Through its 12 O, Ba shares faces with 3 Ba and 4 Ge, edges with 4 Ge, and corners with 8 Ba and 4 Ge. Through its 4 O, Ge1 shares edges with 3 Ba, and corners with 4 Ba and 4 Ge (Ge–O–Ge 117 to 125°). Through its 6 O, Ge2 shares faces with 4 Ba, an edge with 1 Ba, and corners with 6 Ge (Ge–O–Ge 117 to 133°).", "Learned potentials relaxed some other structures of this formula and put them higher, and DFT didn't calculate them. The nearest are in space groups P-1 and C2/c, and are estimated to lie about 60 and 70 meV per atom higher.", "The relaxed crystal is itself among the listed phases, one from the Materials Project, and the Materials Project or the COD lists a sample in its space group.", "No moments survive from a start with parallel spins.", "The band gap is direct, at Γ."]}, "run_times": {"relaxation_and_ground_state": ["The learned potential PET-MAD, first guess at the structure, which DFT may not use (32 atoms): 16 s on 4 vCPUs (AMD EPYC).", "r²SCAN single point (32 atoms, 32 k-points, spin-polarised): 18 s on 4 vCPUs (AMD EPYC 9R45).", "r²SCAN single point (32 atoms, 147 k-points): 16 s on 16 vCPUs (AMD EPYC).", "r²SCAN relaxation (32 atoms, 32 k-points, 5 steps): 71 s on 4 vCPUs (Intel Xeon Platinum 8259CL).", "r²SCAN single point with band energies (32 atoms, 32 k-points, bands at 60 k-points): 18 s on 16 vCPUs (AMD EPYC).", "r²SCAN single point with band energies (32 atoms, 32 k-points, bands at 5 k-points): 20 s on 4 vCPUs (AMD EPYC).", "Together these used 17 vCPU-minutes."]}}